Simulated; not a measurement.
{"material": "amorphous Zn₄₆In₂₆Sn₁₅Ga₁₃ oxide", "nominal_atomic_percent": {"Ga": 5.54, "In": 11.09, "O": 57.36, "Sn": 6.4, "Zn": 19.62}, "how_its_cells_were_made": "The learned potential PET-MAD-S 1.6 cooled 6 melts of about 100 atoms (starting temperature 2800 to 3200 K) at 63 to 71 K/ps, with its pressure corrected to DFT's, to 45% of their starting temperature, and then to 300 K in a few ps. VASP, in r²SCAN+rVV10 without spin, then relaxed each glass's atoms and volume at 0 K. Springs kept the hot anions from pairing. So fast a quench leaves more disorder than a real glass has, and the composition may really crystallise or unmix.", "cell": "Number 5 of 6. One cell's values scatter about the glass's.", "atoms_in_the_cell": {"Ga": 6, "In": 12, "O": 59, "Sn": 6, "Zn": 20}, "structure": {"method": "A learned potential's quench, last relaxed in r²SCAN+rVV10 by our DFT code.", "cubic_cell_side_angstrom": 10.78, "positions_angstrom": {"Ga": [[7.63, 0.73, 7.81], [0.12, 10.45, 4.88], [9.74, 6.21, 5.7], [0.98, 9.11, 10.45], [3.96, 5.74, 0.16], [1.89, 7.42, 6.07]], "In": [[3.97, 8.58, 9.04], [9.12, 4.78, 2.69], [9.9, 6.53, 0.07], [6.13, 1.39, 4.98], [0.56, 7.13, 2.99], [6.71, 5.86, 5.08], [9.58, 8.56, 8.46], [6.84, 6.39, 8.7], [6.72, 6.74, 1.42], [10.77, 1.09, 7.63], [1.56, 5.81, 8.84], [2.88, 1.0, 6.39]], "O": [[8.21, 0.19, 0.68], [9.8, 1.07, 5.57], [3.66, 7.27, 5.33], [9.17, 3.05, 1.24], [8.86, 10.14, 7.34], [2.4, 9.81, 9.34], [8.44, 4.88, 5.85], [5.01, 9.31, 10.77], [3.85, 10.14, 5.63], [4.85, 4.99, 4.53], [6.52, 2.61, 1.16], [4.09, 4.89, 1.84], [0.58, 6.07, 6.55], [4.72, 2.18, 6.38], [1.92, 10.02, 1.09], [0.67, 1.57, 0.07], [8.22, 7.61, 9.69], [9.92, 0.59, 2.54], [2.68, 7.35, 7.78], [8.85, 7.55, 6.69], [4.78, 2.38, 3.53], [2.52, 7.83, 2.73], [4.28, 9.99, 2.81], [5.94, 5.39, 7.03], [8.25, 5.53, 0.8], [5.0, 7.42, 2.4], [9.11, 1.72, 8.76], [2.82, 4.71, 7.46], [7.71, 2.64, 3.92], [1.1, 10.56, 6.51], [5.17, 3.2, 9.2], [10.7, 4.75, 9.7], [2.14, 2.77, 5.29], [1.54, 0.21, 3.78], [1.03, 8.45, 4.84], [10.26, 3.73, 4.08], [7.45, 2.26, 6.66], [1.65, 2.82, 2.08], [7.04, 5.31, 3.07], [2.75, 4.53, 10.23], [6.69, 0.32, 3.14], [10.49, 10.11, 9.53], [5.5, 7.94, 7.84], [1.88, 5.56, 3.99], [2.13, 1.79, 8.25], [0.14, 5.45, 1.63], [10.55, 8.3, 1.24], [7.7, 4.42, 8.97], [3.05, 7.37, 10.72], [0.4, 7.52, 9.45], [6.51, 0.31, 9.19], [10.45, 3.26, 7.01], [5.65, 6.17, 10.44], [7.42, 8.65, 1.71], [9.56, 6.57, 3.91], [6.6, 8.04, 4.87], [9.4, 9.46, 4.22], [3.86, 1.51, 0.5], [6.64, 10.47, 6.15]], "Sn": [[3.64, 8.79, 1.35], [3.67, 6.26, 3.5], [1.02, 0.89, 1.98], [8.08, 1.55, 2.19], [8.13, 9.19, 5.66], [9.08, 2.91, 5.46]], "Zn": [[3.39, 3.27, 8.63], [2.78, 9.47, 4.17], [4.15, 6.11, 6.93], [6.88, 9.78, 10.73], [6.14, 9.17, 3.14], [2.42, 0.85, 9.98], [5.17, 8.91, 6.16], [7.62, 3.81, 0.02], [4.76, 0.98, 2.22], [1.35, 3.71, 3.73], [9.64, 0.87, 10.42], [5.78, 3.83, 2.7], [0.3, 3.62, 0.59], [3.23, 3.26, 1.04], [9.17, 9.47, 2.1], [9.43, 3.76, 8.57], [3.94, 3.4, 5.06], [5.6, 1.67, 10.23], [1.29, 4.12, 6.4], [6.25, 3.49, 7.66]]}}, "density": {"method": "The volume that VASP's r²SCAN+rVV10 gave after the learned potential's quench.", "known_error": "It was 4% from the measured density (root mean square) in 45 oxide glasses and dense films.", "g_per_cm3": 6.31}, "thermal_conductivity": {"method": "Calculated by the harmonic theory of Allen and Feldman, in r²SCAN+rVV10 without spin, by our plane-wave PAW DFT code. That relaxed the cell's atoms again at its volume, to 0.003 eV/Å, and found its force constants by perturbation theory, at 500 eV and Γ. They were interpolated to 4×4×4 wavevectors, with the long-ranged forces of the Born charges. A mode's diffusivity sums its couplings to the others by the heat flux, and we gave that sum's delta function a Gaussian's standard deviation of 0.97 meV, which is four spacings of the lower half of the modes. The modes have Bose–Einstein statistics, and the structure is frozen at every temperature. Anharmonicity, the long free paths of sound waves, any electrons' heat and a film's interfaces are left out.", "known_error": "It usually reads low, and it failed its check on films. For about 55 bulk oxide glasses at room temperature, it gave a median 0.8 of the measured value, and 0.65 to 1.1 for eight in ten. About a quarter of those were measured as diffusivities, which we multiplied by our own heat capacities. For 19 oxide and nitride films the median was 0.8 too, but that range was 0.5 to 1.6, and it predicted the changes between one laboratory's films no better than assuming none. In–Zn and In–Ga–Zn oxides read 0.45 to 0.75, and no oxide of Hf or Zr could be checked. Other temperatures are nearly unchecked, and the cold values can be much lower still, as Si₃N₄'s was at 100 K.", "at_300_k_w_per_m_k": 0.83, "along_x_y_and_z_at_300_k_w_per_m_k": [0.84, 0.823, 0.827], "by_temperature_w_per_m_k": {"100 K": 0.467, "150 K": 0.614, "200 K": 0.715, "250 K": 0.783, "300 K": 0.83, "400 K": 0.886, "500 K": 0.917, "600 K": 0.934}}, "dielectric_response": {"method": "Perturbation theory in r²SCAN+rVV10 by our DFT code, on a shifted 2×2×2 mesh, with the ions' part from the harmonic modes at Γ. One soft mode can dominate that part in a cell.", "known_error": "These weren't themselves checked against measurements. In 356 oxide cells both constants were a median 2% above those of a method in VASP, whose static constant erred by about 25% against measured oxides. That one was 1.6 to 1.8 times too high for five of nine films with much La or Zr, and only 0.4 to 0.6 of the four highest measured constants, those of Nb₂O₅, SrTa₂O₆, LaLuO₃ and a bismuth borate.", "electronic_dielectric_constant": 4.36, "static_dielectric_constant": 15.7, "mean_born_charges_e": {"Ga": 2.98, "In": 3.24, "O": -2.1, "Sn": 3.94, "Zn": 2.18}}, "run_times": ["r²SCAN+rVV10 relaxation, perturbation theory with a field and Allen–Feldman sums in our DFT code (103 atoms): 791 s on 16 vCPUs (AMD EPYC)."]}